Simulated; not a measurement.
{"formula": "Cs2AmNb2O7", "space_group": "Cmcm", "property": "band gap", "method": {"name": "HSE06, without phonons or spin–orbit coupling", "program": "dft", "known_error": "In our tests HSE06 left no gap in two magnets that are measured to have one of about 1 eV or more."}, "notes": ["The calculation keeps the crystal's symmetry, so it could miss a gap that needs orbitals or charges to order, or atoms to pair.", "The remaining notes are on the crystal's structure and ground state.", "Nearly all the compounds of Am from which the hull is built are copies of like elements' compounds, so a missing competing phase is likelier than usual.", "A partly filled 5f shell has several states in r²SCAN, and a calculation can end in one that is up to 0.1 eV per atom above the lowest, with another gap and another ranking of the magnetic orders. In our tests against measurement, r²SCAN bound trivalent americium too weakly, by about 0.8 eV for each Am atom, and tetravalent by 0.4. So it can make americium divalent where it really isn't.", "The ground state's moments on americium are the spins alone, without the orbital moments that spin–orbit coupling brings. In trivalent americium, the usual kind, the orbital moment cancels the spin, so americium may really have no moment.", "r²SCAN puts the filled 5f levels of americium too high and the empty ones too low, which can close a gap.", "Without a U, r²SCAN can turn an insulating oxide or halide with moments into a metal.", "r²SCAN can give a metal moments that are too large, or that the real one lacks, and can choose the wrong order."], "caution": "The crystal's structure or ground state is in some doubt; see the notes after the results.", "structure": {"cell": {"a": 23.989, "b": 5.701, "c": 5.689}, "sites": [["Cs", "8g", 0.1905, 0.23, 0.25], ["Am", "4c", 0, 0.2414, 0.25], ["Nb", "8g", 0.0864, 0.7484, 0.25], ["O", "4c", 0, 0.8055, 0.25], ["O", "8e", 0.085, 0, 0], ["O", "8e", 0.4305, 0, 0], ["O", "8g", 0.1629, 0.7178, 0.25]], "relaxed_in": "r²SCAN", "starting_structure": "a guess, made by putting other elements into another crystal's structure, with its cell estimated from like compounds, by learned potentials and a fit to DFT's volumes"}, "values": {"band_gap_eV": 0.0}, "ground_state": {"method": "r²SCAN", "program": "dft", "energy_above_hull_meV_per_atom": 0, "band_gap_eV": 0.0, "band_gap_with_spin_orbit_eV": 0.0, "magnetic_order": "antiferromagnetic"}, "notes_on_the_results": {"notes": ["The remaining notes are on the crystal's structure and ground state.", "Spin–orbit coupling takes the ground state's density of states at the Fermi level from 0.25 to 0.50 per eV per atom. So large a change may come from a sharp peak, and is then unreliable."]}, "run_times": {"this_property": ["HSE06 single point with band energies, 2 runs (24 atoms, 60 k-points, bands at 4 k-points, spin-polarised): 43 to 51 min each on 32 vCPUs (Intel Xeon).", "PBEsol+U single point, 3 runs (24 atoms, 9 k-points, spin-polarised): 44 s to 2.0 min each on 4 vCPUs (Intel Xeon), summing to 3.8 min.", "PBEsol+U search for the lowest filling of the orbitals (24 atoms, 9 k-points, spin-polarised, light settings): 46 s on 4 vCPUs (Intel Xeon).", "Together these used 50 vCPU-hours."]}}